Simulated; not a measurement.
{"formula": "NiRu3As8", "space_group": "P2/m", "property": "electric field gradients and quadrupole couplings", "method": {"name": "r²SCAN", "program": "our DFT code", "known_error": "In our tests on 74 crystals, 83 quadrupole couplings of various elements lay typically 10% from the measured ones, and within 25% four times in five, though small ones can be far off."}, "notes": ["The gradients are for atoms at rest. Vzz is the tensor's principal value of largest size. A coupling is the size of eQVzz/h, for the isotope's tabulated quadrupole moment Q (Stone, IAEA, INDC(NDS)-0833, 2021). A site's number counts its element's sites in the structure's order.", "The gradient at Ni is less sure than the known error says. In our repeats of gradients over 0.3 × 10²¹ V/m² that passed our other checks, our DFT code's and VASP's sizes differed by over a quarter at 17 of 48 sites of Ni and 12 of 44 of Ir, against 4% of all others."], "caution": "Some of these results are doubtful; see the notes after them.", "values": {"sites": {"Ni": {"Vzz_1e21_V_per_m2": 2.5, "asymmetry": 0.75, "isotope": "61Ni", "quadrupole_coupling_size_MHz": 9.78, "highest_NQR_line_MHz": 5.33}, "Ru1": {"Vzz_1e21_V_per_m2": 14.8, "asymmetry": 0.6, "isotope": "101Ru", "quadrupole_coupling_size_MHz": 165, "highest_NQR_line_MHz": 46.5}, "Ru2": {"Vzz_1e21_V_per_m2": 13.9, "asymmetry": 0.82, "isotope": "101Ru", "quadrupole_coupling_size_MHz": 154, "highest_NQR_line_MHz": 42.0}, "As1": {"Vzz_1e21_V_per_m2": -13.3, "asymmetry": 0.54, "Vzz_axis": "at 29° to its shortest bond (to Ni)", "isotope": "75As", "quadrupole_coupling_size_MHz": 99.7, "highest_NQR_line_MHz": 52.2}, "As2": {"Vzz_1e21_V_per_m2": -18.7, "asymmetry": 0.3, "Vzz_axis": "at 17° to its shortest bond (to Ru)", "isotope": "75As", "quadrupole_coupling_size_MHz": 141, "highest_NQR_line_MHz": 71.4}, "As3": {"Vzz_1e21_V_per_m2": -17.5, "asymmetry": 0.28, "Vzz_axis": "towards a neighbouring Ru", "isotope": "75As", "quadrupole_coupling_size_MHz": 132, "highest_NQR_line_MHz": 66.8}, "As4": {"Vzz_1e21_V_per_m2": -17.0, "asymmetry": 0.47, "Vzz_axis": "at 18° to its shortest bond (to Ru)", "isotope": "75As", "quadrupole_coupling_size_MHz": 128, "highest_NQR_line_MHz": 66.2}}}, "structure": {"cell": {"a": 5.366, "b": 3.047, "c": 12.258, "beta": 89.94}, "sites": [["Ni", "1a", 0, 0, 0], ["Ru", "1c", 0, 0, 0.5], ["Ru", "2n", 0.4977, 0.5, 0.2457], ["As", "2m", 0.1705, 0, 0.8194], ["As", "2m", 0.1727, 0, 0.3154], ["As", "2n", 0.318, 0.5, 0.063], ["As", "2n", 0.3282, 0.5, 0.5677]], "relaxed_in": "r²SCAN", "starting_structure": "a calculated one, made by putting other elements into a structure from the Materials Project or the Crystallography Open Database and relaxing it with the learned potential PET-OMat"}, "ground_state": {"method": "r²SCAN", "program": "our DFT code", "energy_above_hull_meV_per_atom": 28, "magnetic_order": "none"}, "notes_on_the_results": {"notes": ["By Löwdin's projections, As2's p orbital along the axis of Vzz holds 1.27 electrons, and the two across it 1.02 each on average; As3's p orbital along the axis of Vzz holds 1.28 electrons, and the two across it 1.06 each on average; As4's p orbital along the axis of Vzz holds 1.26 electrons, and the two across it 1.03 each on average. These counts move charge from anions to cations, so they compare only between sites with like neighbours, and to about 0.03 electron. In our tests such counts followed large changes of a gradient, but not always those of about 10%.", "At Ni, Ru1 and Ru2, a coarser mesh of k-points may change the gradient by up to a quarter, or by 0.04 × 10²¹ V/m² where it is small.", "Where the asymmetry is near 1, Vzz's sign and axis say little."]}, "run_times": {"this_property": ["Our DFT code, r²SCAN single point with electric field gradients, 2 runs (12 atoms): 17 s (432 k-points) and 31 s (936 k-points) on 16 vCPUs (AMD EPYC).", "Our DFT code, r²SCAN single point (12 atoms, 432 k-points): 24 s on 16 vCPUs (AMD EPYC).", "Together these used 19 vCPU-minutes."]}}